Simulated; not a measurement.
{"formula": "Ce2Ir5B2", "space_group": "R-3m", "property": "a calculation that gave no result", "of": {"calculation": "magnetocrystalline anisotropy", "settings": {"functional": "r2SCAN", "self-consistent": false}}, "method": {"name": "magnetocrystalline anisotropy, for the crystal as relaxed in r²SCAN", "program": "dft"}, "notes": ["The remaining notes are on the crystal's structure and ground state.", "r²SCAN leaves the 4f electron of trivalent Ce at the Fermi level, which can make an insulator a metal. A partly filled 4f shell has several states in r²SCAN, and a calculation can end in one that is up to 0.1 eV per atom above the lowest.", "r²SCAN can give a metal moments that are too large, or that the real one lacks, and can choose the wrong order."], "caution": "The crystal's structure or ground state is in some doubt; see the notes after the results.", "structure": {"cell": {"a": 5.492, "c": 31.444}, "sites": [["Ce", "6c", 0, 0, 0.3476], ["Ce", "6c", 0, 0, 0.4499], ["Ir", "3a", 0, 0, 0], ["Ir", "9d", 0.5, 0, 0.5], ["Ir", "18h", 0.164, 0.836, 0.929], ["B", "6c", 0, 0, 0.1177], ["B", "6c", 0, 0, 0.2167]], "relaxed_in": "r²SCAN", "starting_structure": "a measured one from the Crystallography Open Database"}, "ground_state": {"method": "r²SCAN", "program": "dft", "energy_above_hull_meV_per_atom": 0, "magnetic_order": "ferromagnetic", "kind_of_order_is_decided_in_this_method": false}, "notes_on_the_results": {"notes": ["The anisotropy is not settled, since the spins' response to spin–orbit coupling could not be solved.", "The remaining notes are on the crystal's structure and ground state.", "The magnetic order is undecided, since the lowest states are too close to rank with confidence."]}, "run_times": {"this_calculation": ["r²SCAN single point with force-theorem magnetic anisotropy, stopped by an error (18 atoms, 196 k-points, spin-polarised): 88 s on 16 vCPUs (AMD EPYC)."]}}